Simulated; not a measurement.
{"formula": "Ba6Ge25", "space_group": "P4_132", "property": "sound speeds, the Debye temperature, and rough estimates of the thermal conductivity", "method": {"name": "Christoffel's equation for sound, starting from the crystal as relaxed in r²SCAN+D3", "program": "dft", "run_in": "r²SCAN+D3", "by_quantity": ["Debye temperature, longitudinal speed of sound, transverse speed of sound: r²SCAN+D3, from the elastic constants"], "in_general": "The elastic constants, from strained cells in the ground state's own method, give the speeds and the Debye temperature. Cahill's model gives the conductivity of a glass, and Slack's formula a rough one for the crystal, with no scattering calculated and the anharmonicity guessed from Poisson's ratio. In our test on 51 measured crystals, with r²SCAN's elastic constants, Slack's was typically off by a factor of 2.6, either way. The ground state's own program gives the stresses. Our own scripts fit the elastic constants to them, and apply the published formulas."}, "caution": "Some of these results are doubtful; see the notes after them.", "values": {"longitudinal_sound_speed_of_a_polycrystal_in_km/s": 3.83, "shear_sound_speed_of_a_polycrystal_in_km/s": 2.19, "Debye_mean_of_the_sound_speeds_in_km/s": 2.43, "highest_sound_speed_in_any_direction_in_km/s": 3.85, "lowest_sound_speed_in_any_direction_in_km/s": 2.14, "acoustic_impedance_of_a_polycrystal_in_MRayl": 21.8, "Debye_temperature_from_the_elastic_constants_in_K": 248, "least_lattice_thermal_conductivity_at_300_K_by_Cahill's_model_in_W/(m_K)": 0.51, "lattice_thermal_conductivity_at_300_K_by_Slack's_formula_in_W/(m_K)": null}, "structure": {"cell": {"a": 14.543}, "sites": [["Ba", "4a", 0.375, 0.375, 0.375], ["Ba", "8c", 0.0592, 0.0592, 0.0592], ["Ba", "12d", 0.125, 0.1908, 0.4408], ["Ge", "8c", 0.2172, 0.2172, 0.2172], ["Ge", "8c", 0.8255, 0.8255, 0.8255], ["Ge", "12d", 0.125, 0.8302, 0.0802], ["Ge", "24e", -0.0006, 0.2957, 0.0418], ["Ge", "24e", 0.0109, 0.3756, 0.3156], ["Ge", "24e", 0.0831, 0.5842, 0.6476]], "relaxed_in": "r²SCAN+D3", "starting_structure": "a measured one from the Crystallography Open Database"}, "notes_on_the_results": {"notes": ["Sound, from the elastic constants by the DFT code's r²SCAN+D3: in a polycrystal 3.83 km/s lengthwise and 2.19 in shear, from a bulk modulus of 47.1 GPa, a shear modulus of 27.3 GPa and a density of 5.70 g/cm³. Its acoustic impedance is 21.8 MRayl.", "The three waves' speeds in km/s are 3.79, 2.22 and 2.22 along a. Over all directions they range from 2.14 to 3.85.", "Debye temperature: 248 K, from a mean speed of 2.43 km/s, which is over the single crystal's directions and weights the slowest waves most.", "Cahill's model gives 0.51 W/(m K) at 300 K for the conductivity that its lattice would have as a glass, which is roughly the least that it could have.", "In r²SCAN+D3 it is a metal, whose electrons carry and scatter heat, so Slack's estimate is left out.", "A strain moves atoms by up to 0.14 Å, so a constant may depend on the strain's size."]}, "run_times": {"this_calculation": ["r²SCAN+D3 relaxation in a fixed cell for the elastic constants, 4 runs (124 atoms, 5×5×5 k-mesh): from 2.3 h (10 steps) to 6.0 h (9 steps) on 32 vCPUs, summing to 18 h.", "r²SCAN+D3 relaxation in a fixed cell for the elastic constants, 3 runs (124 atoms, 5×5×5 k-mesh): from 2.1 h (5 steps) to 3.5 h (6 steps) on 16 vCPUs, summing to 8.0 h.", "r²SCAN+D3 single point for the elastic constants (124 atoms, 5×5×5 k-mesh): 25 min on 16 vCPUs (AMD EPYC).", "Together these used 724 vCPU-hours."]}}